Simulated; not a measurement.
{"formula": "La3Ni4Ge4", "space_group": "Immm", "property": "surface energy and work function", "of": {"face": "(1 0 7)", "termination": "Ni, with Ni at 0.17 Å and 2 Ge at 0.40 Å beneath it as cut"}, "method": {"name": "r²SCAN on a slab", "program": "dft", "known_error": "In our r²SCAN tests, work functions were 0.2 eV too low on average and up to 0.7 (37 faces of 16 crystals), and five elements' mean surface energies within 21% of measurement; compounds' are untested."}, "notes": ["The slab has no spin, so any moment that Ni would take up at the face is left out.", "The surface stress is rough: in our test on one face of a metal, it went from 0.8 to 1.9 N/m with the mesh and the thickness.", "The cut breaks 15.0 La–Ni (3.13 to 3.22 Å), 12.5 La–Ge (3.15 to 3.25 Å), 5.0 Ni–Ge (2.41 Å) and 1.3 Ge–Ge (2.58 Å) bonds per nm², for the two new faces together.", "The slab is bare and stoichiometric. A learned potential (PET-OMat) chose its cut and starting positions, from which r²SCAN relaxed it. A reconstruction may have been missed, and no other thickness was tried."], "structure": {"cell": {"a": 4.232, "b": 4.197, "c": 23.947}, "sites": [["La", "2a", 0, 0, 0], ["La", "4j", 0.5, 0, 0.3489], ["Ni", "4i", 0, 0, 0.2483], ["Ni", "4j", 0.5, 0, 0.0998], ["Ge", "4i", 0, 0, 0.4461], ["Ge", "4j", 0.5, 0, 0.2005]], "relaxed_in": "r²SCAN", "starting_structure": "a calculated one from the Open Quantum Materials Database", "slab": {"atoms": 44, "thickness_A": 10.6, "surface_cell": {"a": 4.2, "b": 19.16, "gamma": 96.3}}}, "values": {"surface_energy_J_per_m2": 1.07, "work_function_eV": 3.47, "tensile_surface_stress_averaged_over_directions_N_per_m": 0.5, "outer_atoms_move_out_from_slab_middle_A": {"Ni": -0.44}}, "ground_state": {"method": "r²SCAN", "program": "dft", "energy_above_hull_meV_per_atom": 0, "magnetic_order": "none"}, "run_times": {"this_property": ["The learned potential PET-OMat, first guess at the structure, which DFT may not use (11 atoms): 7 s on 4 vCPUs (AMD EPYC).", "The learned potential PET-OMat, screening and relaxations of candidate slabs, 3 runs (at most 112 atoms): from 47 s (1 face) to 5.0 min (15 faces) on 16 vCPUs (AMD EPYC), summing to 6.7 min.", "r²SCAN relaxation in a fixed cell, 3 runs (18 k-points, cell with vacuum): from 82 s (55 atoms, 6 steps) to 1.8 min (44 atoms, 7 steps) on 16 vCPUs (AMD EPYC), summing to 4.9 min.", "r²SCAN single point, 6 runs: from 56 s (11 atoms, 1,209 k-points) to 86 s (44 atoms, 39 k-points, cell with vacuum) on 16 vCPUs (AMD EPYC), summing to 7.3 min.", "Together these used 5.0 vCPU-hours.", "These runs were for 3 cuts of its faces together."]}}